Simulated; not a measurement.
{"reaction": "MgCp2(SMe2) → MgCp2 + Me2S", "what": "Loss of SMe2 from bis(cyclopentadienyl)(dimethyl sulfide)magnesium as a neutral molecule, in the gas", "ligands": {"Cp": "cyclopentadienyl", "SMe2": "dimethyl sulfide"}, "about": "Each species is calculated as one uncharged molecule in vacuum, in its lowest form found, whatever its form in a real solid, liquid or vapour. Molecules are chosen to fill series, and some have never been made.", "series": ["Loss of L from MgCp2L as a neutral molecule, in the gas"], "method": {"program": "The DFT code, in Gaussian basis sets, with all electrons and scalar relativity (X2C).", "structures": "Shapes, conformers and spins were searched with the learned potential OrbMol-v2. The lowest few of each spin were then relaxed in PBE0-D3(BJ), which also gave the harmonic vibrations. That used x2c-TZVPPall on C and H, and the energies' basis on other atoms.", "energies": "Single points on those structures, each with a search for lower electronic states, in x2c-TZVPPall (quadruple zeta from K on) with added diffuse functions, and with no counterpoise correction. Open shells are unrestricted, and so is a singlet where that lowers it. Each species has the spin that is lowest in ωB97M-V, which is the main method. ωB97M(2) is a double hybrid.", "CCSD(T)": "On restricted Hartree–Fock orbitals, in x2c-TZVPPall, plus MP2's change on going to x2c-QZVPPall with added diffuse functions. Hf to Hg instead have cc-pwCVTZ-PP and cc-pwCVQZ-PP, with core potentials. The valence is correlated, with any shells just under it, and the rest is frozen. It isn't extrapolated to a complete basis.", "thermal_terms": "An ideal gas at 1 bar, of rigid rotors with PBE0-D3(BJ)'s unscaled harmonic vibrations. The entropy of modes under about 100 cm⁻¹ is damped by Grimme's formula. Only one conformer counts, so entropies and free energies of floppy molecules are rough. All the methods share these terms, and the spin–orbit shift.", "charges_and_bond_orders": "Intrinsic charges and spin populations come from the DFT code's own form of intrinsic atomic orbitals, and bond orders are Wiberg–Mayer indices in similar orbitals.", "spin_orbit_coupling": "Only degenerate radicals' first-order lowering is counted, from their PBE0 orbitals, or for a free atom from the DFT code's built-in PBE atom."}, "check_against_measurements": "This reaction counts as unchecked, as the check had too few cases like it. On 25 measured binding enthalpies of neutral ligands (mostly CO on transition metals, and amines and ethers on group 13), ωB97M-V is off by a mean of 13 kJ/mol (12%), and misses the marks that were set beforehand.", "check_of_the_search": "Of 139 random reactions that were searched again, with 2.5 times the effort and other random starts, 0 of 263 species and 2 of 32 saddles came out over 4 kJ/mol lower. The largest fall in a barrier was 41 kJ/mol (13%). The reaction enthalpies moved by a mean of 0.1 kJ/mol (0.04%). That leaves out 1 whose repeat hadn't ended.", "products_less_reactants": {"enthalpy_at_298_K_kJ_per_mol": {"ωB97M-V": 16.1, "PBE0-D3(BJ)": 17.1, "r²SCAN-D4": 14.5, "ωB97M(2)": 13.5, "CCSD(T)": 14.4}, "agreement": "The 5 values agree on its sign. They span 4 kJ/mol, or 22% of ωB97M-V's.", "its_parts_kJ_per_mol": {"ωB97M-V electronic energy": 21.7, "spin–orbit shift": 0.0, "PBE0-D3(BJ) zero-point energy": -3.9, "heating to 298 K": -1.7}, "PBE0-D3(BJ)_entropy_at_298_K_J_per_mol_K": 146, "ωB97M-V_Gibbs_energy_at_1_bar_kJ_per_mol": {"298 K": -27, "500 K": -59, "700 K": -89}, "D3(BJ)_dispersion's_part_of_PBE0's_value_kJ_per_mol": 24.1}, "the_broken_bond_in_PBE0-D3(BJ)": {"ligand": "SMe2", "distances_Å": {"Mg–S": 2.751}, "bond_order": 0.15, "relaxed_force_constant_N_per_m": 17, "ligand's_intrinsic_charge_e": 0.07, "ligand's_Bader_charge_e": 0.0, "electronic_energy_to_part_the_unrelaxed_fragments_kJ_per_mol": 54, "their_relaxation_afterwards_kJ_per_mol": {"the rest": -32, "the ligand": 0}}, "ceilings_on_the_rate": {"method": "A rough ceiling, as no path was searched: the equilibrium constant, times the rate at which the two products would rejoin if every collision of hard spheres 5 Å across did so, and at most kT/h. A barrier to rejoining, a change of spin or the need to line up makes the real rate lower, perhaps by powers of ten. It's the forward rate alone, in the high-pressure limit, so a small molecule at a reactor's pressure can be far slower, and a surface far faster. The rates aren't checked against measurements, and an error of 10 kJ/mol changes one 8-fold at 300 °C. The methods share their entropies, whose error can be tenfold too, and isn't in the spread.", "200 °C": "In every method it's at the cap that kT/h sets, 10^13.0 per s, so the energies don't limit it.", "300 °C": "In every method it's at the cap that kT/h sets, 10^13.1 per s, so the energies don't limit it.", "400 °C": "In every method it's at the cap that kT/h sets, 10^13.1 per s, so the energies don't limit it."}, "species": [{"species": "MgCp2(SMe2)", "name": "bis(cyclopentadienyl)(dimethyl sulfide)magnesium", "formula": "C12H16MgS", "spin": "singlet", "starts_relaxed": {"by the learned potential": 48, "by DFT, until clearly higher": 4}, "in_PBE0-D3(BJ)": {"bonds_to_the_centre": [{"ligand": "Cp", "count": 2, "binds": "by 5 of its 5 possible donor atoms", "distances_Å": {"Mg–C": [2.389, 2.393, 2.393, 2.396, 2.396]}, "sum_of_those_bonds'_orders": 0.27, "ligand's_intrinsic_charge_e": -0.9}, {"ligand": "SMe2", "count": 1, "distances_Å": {"Mg–S": 2.751}, "bond_order": 0.15, "relaxed_force_constant_N_per_m": 17, "ligand's_intrinsic_charge_e": 0.07}], "angles_degrees": {"Cp–Mg–Cp": [147], "Cp–Mg–S": [106]}, "centre's_charge_e": {"intrinsic": 1.73, "Bader": 1.72}, "dipole_moment_D": 4.33, "highest_filled_level_eV": -5.86, "orbital_gap_eV": 5.39, "zero_point_energy_kJ_per_mol": 642.3, "entropy_at_298_K_J_per_mol_K": 527, "strongest_harmonic_infrared_bands_[cm⁻¹,km/mol]": [[419, 91], [785, 469], [799, 47], [1037, 54], [1045, 55]], "atoms_Å": "Mg 0.000 0.000 0.000; C 1.319 1.963 0.338; C 0.526 2.195 -0.804; C -0.826 2.210 -0.404; C -0.870 2.001 0.992; C 0.459 1.846 1.451; H 2.397 1.899 0.360; H 0.889 2.321 -1.813; H -1.678 2.369 -1.047; H -1.766 1.994 1.595; H 0.771 1.699 2.475; C 1.517 -1.431 -1.168; C 0.696 -0.822 -2.140; C -0.627 -1.262 -1.934; C -0.625 -2.156 -0.841; C 0.702 -2.259 -0.365; H 2.583 -1.297 -1.064; H 1.022 -0.126 -2.898; H -1.490 -0.979 -2.520; H -1.489 -2.686 -0.466; H 1.046 -2.883 0.446; C -1.040 -0.203 3.702; S -1.378 -1.033 2.145; C -0.886 -2.698 2.602; H 0.015 -0.284 3.963; H -1.655 -0.634 4.491; H -1.298 0.846 3.579; H -1.506 -3.054 3.424; H -1.041 -3.337 1.736; H 0.166 -2.728 2.886"}}, {"species": "MgCp2", "name": "bis(cyclopentadienyl)magnesium", "formula": "C10H10Mg", "spin": "singlet", "starts_relaxed": {"by the learned potential": 32, "by DFT, until clearly higher": 1}, "in_PBE0-D3(BJ)": {"bonds_to_the_centre": [{"ligand": "Cp", "count": 2, "binds": "by 5 of its 5 possible donor atoms", "distances_Å": {"Mg–C": [2.323, 2.323, 2.323, 2.324, 2.324]}, "sum_of_those_bonds'_orders": 0.31, "ligand's_intrinsic_charge_e": -0.9}], "angles_degrees": {"Cp–Mg–Cp": [180]}, "centre's_charge_e": {"intrinsic": 1.79, "Bader": 1.71}, "dipole_moment_D": 0.01, "highest_filled_level_eV": -6.36, "orbital_gap_eV": 6.09, "zero_point_energy_kJ_per_mol": 439.6, "entropy_at_298_K_J_per_mol_K": 390, "strongest_harmonic_infrared_bands_[cm⁻¹,km/mol]": [[502, 90], [797, 558], [1035, 85], [1154, 8], [3247, 12]], "atoms_Å": "Mg 0.000 0.000 0.000; C 0.705 0.125 -2.211; C 1.065 1.336 -1.575; C -0.123 1.995 -1.184; C -1.218 1.192 -1.578; C -0.707 0.036 -2.212; H 1.387 -0.598 -2.632; H 2.071 1.699 -1.426; H -0.184 2.951 -0.685; H -2.263 1.426 -1.433; H -1.291 -0.767 -2.636; C 0.603 0.013 2.243; C 1.249 -1.086 1.632; C 0.253 -1.985 1.184; C -1.008 -1.440 1.519; C -0.792 -0.205 2.173; H 1.090 0.864 2.696; H 2.316 -1.222 1.536; H 0.426 -2.927 0.686; H -1.968 -1.894 1.321; H -1.558 0.448 2.564"}}, {"species": "Me2S", "name": "dimethyl sulfide", "formula": "C2H6S", "smiles": "CSC", "spin": "singlet"}], "run_times": ["search over shapes, conformers and spins, with the learned potential OrbMol-v2, 3 runs (9 to 30 atoms): 14 to 504 s each on 4 vCPUs (AMD EPYC).", "PBE0-D3(BJ) relaxations and vibrations, in the DFT code (30 atoms): 380 s on 16 vCPUs (AMD EPYC).", "single points in four functionals, with PBE0's charges and bond orders, in the DFT code (30 atoms): 178 s on 16 vCPUs (AMD EPYC).", "PBE0-D3(BJ) relaxations and vibrations, in the DFT code (21 atoms): 76 s on 8 vCPUs (AMD EPYC).", "single points in four functionals, with PBE0's charges and bond orders, in the DFT code (21 atoms): 90 s on 8 vCPUs (AMD EPYC).", "PBE0-D3(BJ) relaxations and vibrations, in the DFT code (9 atoms): 12 s on 4 vCPUs (AMD EPYC).", "single points in four functionals, with PBE0's charges and bond orders, in the DFT code (9 atoms): 29 s on 4 vCPUs (AMD EPYC).", "CCSD(T) in a triple-zeta basis, and MP2 in a quadruple-zeta one, in the DFT code (30 atoms): 74 s on one H200.", "CCSD(T) in a triple-zeta basis, and MP2 in a quadruple-zeta one, in the DFT code (21 atoms): 328 s on 32 vCPUs (AMD EPYC).", "CCSD(T) in a triple-zeta basis, and MP2 in a quadruple-zeta one, in the DFT code (9 atoms): 10 s on 8 vCPUs (AMD EPYC).", "PBE0-D3(BJ) single points of the two unrelaxed fragments, in the DFT code (21 atoms): 14 s on 8 vCPUs (AMD EPYC)."]}